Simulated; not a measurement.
{"step": "MoO2Cl2* → MoOCl2* + O*", "face": "β-Mo₂N(001)", "about": "Part of a network of reactions for the thermal atomic layer deposition of Mo2N on itself. The slab was cut from the crystal at rev-vdW-DF2's lattice (a = 4.244, c = 7.987 Å), and is 10.3 Å thick, with its lowest 67% of atoms held and Mo and N outermost. In rev-vdW-DF2 it had the lowest surface energy of 12 endings with the film's own formula, of 8 low-index faces that aren't polar, each in its smallest cell. In rev-vdW-DF2's tests of this slab with Cl, CO and an adatom, a finer k-mesh than the energies' moved an energy of adsorption by up to 0.03 eV (1.3%), a wider cell (where the site was the same) by 0.01 eV (0.4%), and more held layers by 0.01 eV (0.6%), where the percentages are of those energies' mean size. In rev-vdW-DF2 3.5% of the bulk crystal's phonon modes are imaginary, down to 125i cm⁻¹, so it may distort, though this slab didn't. By that functional's static energies this ending would take up more N wherever the film is stable, so a lone fragment here binds to a face that would probably be partly covered. Vibrations are taken on a rigid slab, so by the reduced mass the stretch of a bond to one of its N, other than H's, can be a quarter or more too low. The film is taken to be this form of the crystal, though it may grow in another, or be amorphous.", "method": "Plane-wave PAW DFT in our DFT code. rev-vdW-DF2 made the structures and vibrations, from starts that learned potentials proposed, and r²SCAN+rVV10, optB88-vdW and RPBE are single points on those structures. optB88-vdW is close kin to rev-vdW-DF2, so their agreement shows little, and RPBE has no dispersion, so it binds large fragments too weakly. A star marks what is adsorbed. Each fragment is alone in its cell on a clean face, where a film that grows is crowded and rough. Energies are electronic, with no zero-point energy unless they say so. The slab is Mo72N36, with its lowest 72 atoms held, in a cell of 1.08 nm² by 25 Å, with a dipole correction. Its k-mesh is 2×2 shifted for structures and 3×3 shifted for energies, which are extrapolated from a Gaussian smearing of 0.2 eV. Each energy had a search for lower electronic states. rev-vdW-DF2's also tested for a magnet, and the other methods have spin only where it found one. Wavenumbers are with the slab held still, so by the reduced mass the stretch of a bond to one of its atoms is too low, by up to about half where that atom is much the lighter. Reactants and products are each at their lowest found, and apart, from runs that aren't among those timed here. For a metal complex that any cycle doses, a whole silane, H2, O2, O3 and N2O, that is only among the forms in which it lands from the gas. Free molecules and solids were relaxed in rev-vdW-DF2 too, in cells and meshes of their own, and each method has one cutoff for them and the slab. Atoms count as bonded within 1.22 times the sum of their covalent radii plus 0.1 Å, and hollows of different stacking aren't told apart.", "search": "The learned potential PET-MAD began 18 scans and 40 guesses with the bonds half made, and refined the lowest, which it also tried at 24 other places. Another learned potential climbed from 32 copies of the lowest tops. DFT tried 3 of the lowest paths, and a lower one may exist. Moves between sites and conformers are taken to be faster than the step. One calculator jumped between all these structures, which is the likely cause of any warning on its trajectory's energy.", "known_errors": ["Against 15 barriers of small molecules on Ru, Rh, Ir and NiAl, derived from measurements (three are those of functionals that match molecular beams, one of them RPBE), the mean absolute error was 0.41 eV (46% of the mean size) in rev-vdW-DF2, 0.50 (55%) in r²SCAN+rVV10, 0.35 (39%) in optB88-vdW and 0.16 (18%) in RPBE. On average rev-vdW-DF2 put the 7 from the gas 0.56 eV (77%) too low, the 5 splittings on the surface 0.29 eV (31%) too low and the 3 recombinations 0.28 eV (22%) too high. In rev-vdW-DF2, 29 differences between them of over 0.2 eV (0.87 on average) were 58% off, and 86% had the right sign. So rev-vdW-DF2 missed our pass mark (0.2 eV and 25%, with differences under 50% off and 85% right in sign). RPBE met it. Trends between faces are barely tested. No measured case had a halogen, a precursor or a large ligand, or was on Mo or a silicide.", "In all 26 whole reactions that were checked against tabulated enthalpies (of metal halides, carbonyls and RuO₄), all four methods put the way from the gaseous precursor to the film too far uphill, by a mean 1.6 to 1.9 eV a molecule (47% to 57% of the mean size). Their spread doesn't show this error, and how it's shared among the steps is unknown.", "A random 162 steps were searched again on PET-MAD alone, about three times as hard and from another seed. In rev-vdW-DF2 its top was over 0.1 eV lower (about 14% of a typical barrier) in 24, and that much higher in 11. Only 10 of the lower ones were converged saddles that lead to the products, and those were at most 0.5 eV lower.", "As a test of the program alone, VASP made r²SCAN+rVV10 single points on the same structures for 1099 steps of smaller fragments without spin. Its barriers differed from our DFT code's by a mean 0.004 eV (0.6% of their mean size), and by at most 0.03."], "outcome": "The top is a saddle that was converged on DFT's forces, with a negative curvature along its mode. DFT relaxations from its two sides gave the structures before and after it. Those could stop at 0.05 eV/Å, so either may be a shelf and no true minimum.", "top_above_the_reactants_eV": {"rev-vdW-DF2": 1.68, "r²SCAN+rVV10": 1.71, "optB88-vdW": 1.66, "RPBE": 1.66, "range": "0.05 eV, 3% of their mean size (0.05 eV without RPBE)"}, "top_above_the_free_molecule_eV": {"rev-vdW-DF2": -3.76, "r²SCAN+rVV10": -4.33, "optB88-vdW": -3.8, "RPBE": -1.93, "range": "2.40 eV, 69% of their mean size (0.57 eV without RPBE)", "signs": "agree"}, "reaction_energy_eV": {"rev-vdW-DF2": 1.11, "r²SCAN+rVV10": 1.22, "optB88-vdW": 1.08, "RPBE": 1.2, "range": "0.14 eV, 12% of their mean size (0.14 eV without RPBE)", "signs": "agree"}, "rates": {"about": "By transition-state theory, at kT/h over the highest in free energy of the top and the two sides, with no tunnelling, diffusion or count of equivalent paths. Where two fragments meet, a constant is per site, and is to be multiplied by both coverages. The adsorbate's atoms vibrate harmonically on a rigid slab, with imaginary modes and those under 50 cm⁻¹ raised to that, which understates the entropy of what is loosely bound.", "°C": [200, 300, 400], "forward": {"rev-vdW-DF2_zero_point_change_to_the_top_eV": -0.04, "rev-vdW-DF2_prefactor_over_the_top_at_300_°C_per_s": "2.1e+13", "log10_rate_constant_per_s": {"rev-vdW-DF2": [-4.2, -1.1, 1.1], "r²SCAN+rVV10": [-4.6, -1.4, 0.8], "optB88-vdW": [-4.0, -0.9, 1.2], "RPBE": [-4.0, -0.9, 1.2], "range": [0.6, 0.5, 0.4], "range_without_RPBE": [0.6, 0.5, 0.4]}}, "backward": {"rev-vdW-DF2_zero_point_change_to_the_top_eV": 0.0, "rev-vdW-DF2_prefactor_over_the_top_at_300_°C_per_s": "4.3e+12", "log10_rate_constant_per_s": {"rev-vdW-DF2": [6.6, 7.7, 8.4], "r²SCAN+rVV10": [7.4, 8.3, 8.9], "optB88-vdW": [6.5, 7.5, 8.3], "RPBE": [7.7, 8.5, 9.2], "range": [1.2, 1.0, 0.9], "range_without_RPBE": [0.9, 0.8, 0.6]}}, "from_the_gas": {"about": "Of an ideal gas that is trapped at every collision, and then either leaves or takes this step, on 15 sites a nm².", "collisions_per_site_and_s_at_10_Pa": [5700.0, 5200.0, 4800.0], "log10_chance_per_collision": {"rev-vdW-DF2": [0.0, 0.0, 0.0], "r²SCAN+rVV10": [0.0, 0.0, 0.0], "optB88-vdW": [0.0, 0.0, 0.0], "RPBE": [0.0, 0.0, 0.0], "range": [0.0, 0.0, 0.0], "range_without_RPBE": [0.0, 0.0, 0.0]}}}, "in_rev-vdW-DF2": {"apart": {"MoO2Cl2*": "Mo to 4 Mo; Cl to 1 Mo (×2); O to 1 Mo (×2)", "MoOCl2*": "Mo to 4 Mo; Cl to 1 Mo (×2); O to 1 Mo", "O*": "O to 3 Mo"}, "along_the_path": {"before": {"eV_against_the_top_on_the_structures_mesh": -1.68, "parting_Mo1–O4_Å": 1.85, "bonded": "Mo to 4 Mo; Cl to 1 Mo (×2); O to 1 Mo (×2)"}, "top": {"eV_against_the_top_on_the_structures_mesh": 0.0, "parting_Mo1–O4_Å": 3.31, "bonded": "Mo to 4 Mo; Cl to 1 Mo (×2); O to 1 Mo (×2)"}, "after": {"eV_against_the_top_on_the_structures_mesh": -0.53, "parting_Mo1–O4_Å": 4.26, "bonded": "Mo to 4 Mo; Cl to 1 Mo (×2); O to 3 Mo; O to 1 Mo"}}, "at_the_top": {"bonds_to_the_slab_Å": {"Mo1–Mo(s)": [2.6, 2.71, 2.85, 2.9], "Cl2–Mo(s)": [2.48], "Cl3–Mo(s)": [2.5], "O4–Mo(s)": [1.75], "O5–Mo(s)": [2.03]}, "own_bonds_Å": {"Mo1–Cl2": 2.45, "Mo1–Cl3": 2.48, "Mo1–O5": 1.8}, "bader_charge_e": -1.81, "bader_charges_e": {"Mo1": 1.11, "Cl2": -0.57, "Cl3": -0.56, "O4": -0.86, "O5": -0.93}, "work_function_eV": {"clean": 4.15, "with_it": 4.7}, "d_band_centre_of_the_bonded_atoms_when_clean_eV": -0.3, "largest_move_of_a_slab_atom_Å": 0.31, "wavenumbers_cm-1": "96i 92 97 105 138 161 175 182 203 241 262 292 412 734 759", "structure_Å": "Mo1 0.00 0.00 1.56; Cl2 -1.90 -1.42 2.18; Cl3 1.47 -1.87 2.25; O4 -2.64 1.99 1.50; O5 1.14 1.39 1.72; Mo(s) 1.28 1.51 -0.30; Mo(s) -1.71 -1.43 -0.30; Mo(s) -1.79 1.59 0.02; Mo(s) 1.24 -1.46 -0.20"}}, "doubts": ["Some of these results are doubtful; see the notes after them."], "notes_on_the_results": {"doubts": ["On PET-MAD the molecule broke as it landed in 72 of 112 tries, so it probably also has a faster way to split than this one."]}, "run_times": ["a search for a fragment's poses with the learned potential PET-MAD (113 atoms): 1,680 s on 16 vCPUs (Intel Xeon).", "a search for a step's saddles with the learned potential PET-MAD (113 atoms): 716 s on 16 vCPUs (AMD EPYC).", "rev-vdW-DF2 search for a saddle and its ends in our DFT code, with the learned potential PET-MAD choosing the steps, 2 runs (113 atoms): 751 to 1,527 s each on 16 vCPUs (AMD EPYC, Intel Xeon).", "rev-vdW-DF2 relaxation of a slab in our DFT code (108 atoms): 56 s on 16 vCPUs (AMD EPYC).", "rev-vdW-DF2 single point on a slab in our DFT code, with a search for lower electronic states, 3 runs (108 to 113 atoms): 35 to 601 s each on 16 vCPUs (AMD EPYC, Intel Xeon).", "r²SCAN+rVV10 single point on a slab in our DFT code, with a search for lower electronic states, 2 runs (108 to 113 atoms): 298 to 332 s each on 16 vCPUs (AMD EPYC, Intel Xeon).", "optB88-vdW single point on a slab in our DFT code, with a search for lower electronic states, 2 runs (108 to 113 atoms): 79 to 247 s each on 16 vCPUs (AMD EPYC, Intel Xeon).", "RPBE single point on a slab in our DFT code, with a search for lower electronic states, 2 runs (108 to 113 atoms): 57 to 180 s each on 16 vCPUs (AMD EPYC, Intel Xeon).", "searches for saddles and their ends with a learned potential, and not DFT (113 atoms): 21 s on one shared H100.", "rev-vdW-DF2 force constants of an adsorbate by finite differences in our DFT code (113 atoms): 612 s on 16 vCPUs (Intel Xeon)."]}